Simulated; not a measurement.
{"formula": "Rh3Bi2Se2", "space_group": "C2/m", "property": "vacancy", "of": {"defect": "Se vacancy", "charge": 0}, "method": {"name": "r²SCAN supercell, relaxed in a fixed cell", "program": "dft", "known_error": "In 25 pure metals the vacancy's energy was 0.3 eV from the measured one on average and up to 1.1 eV off; no alloy or metallic compound was checked, and of magnetic compounds only two oxides, whose O vacancies were 0.3 and 0.9 eV too high."}, "notes": ["It is in a supercell of 56 atoms that repeats every 11.5 Å.", "In the compound the chemical potential of Se is at most its element's, and wherever it is lower, the vacancy costs less by as much.", "The values leave out spin–orbit coupling."], "values": {"formation_energy_with_its_atom_put_in_its_element_eV": 2.57, "the_same_with_no_atom_moved_eV": 2.75, "element_as": "trigonal Se (space group P3_121)", "change_of_net_moment_muB": 0.0}, "structure": {"cell": {"a": 11.469, "b": 8.406, "c": 8.357, "beta": 132.49}, "sites": [["Rh", "4e", 0.25, 0.25, 0], ["Rh", "4g", 0, 0.2376, 0], ["Rh", "4i", 0.255, 0, 0.7696], ["Bi", "4i", 0.0087, 0, 0.7617], ["Bi", "4i", 0.4848, 0, 0.213], ["Se", "8j", 0.2181, 0.2796, 0.683]], "relaxed_in": "r²SCAN", "starting_structure": "a calculated one from the Materials Cloud three-dimensional crystals database, as copied in the data set Massive Atomic Diversity"}, "ground_state": {"method": "r²SCAN", "program": "dft", "energy_above_hull_meV_per_atom": 41, "magnetic_order": "none"}, "notes_on_the_results": {"notes": ["Relaxing moves the nearest atoms: 3 Rh by 0.02 Å inwards on average.", "The vacancy is set against the supercell relaxed without it, which lies 0.16 eV under the undistorted crystal. A learned potential (PET-OMat) gave DFT its first guess, and found no other low minimum by pushing the atoms around this vacancy."]}, "run_times": {"this_property": ["The learned potential PET-OMat, relaxations of a supercell with a vacancy (55 atoms, 1 defect position): 41 s on 16 vCPUs (AMD EPYC).", "r²SCAN relaxation in a fixed cell, 2 runs (16 k-points): 77 s (56 atoms, 5 steps) and 98 s (55 atoms, 6 steps) on 16 vCPUs (AMD EPYC).", "r²SCAN single point, 6 runs: from 25 s (14 atoms, 500 k-points) to 5.0 min (55 atoms, 5×5×5 k-mesh) on 16 vCPUs (AMD EPYC), summing to 15 min.", "r²SCAN single point (14 atoms, 4×4×4 k-mesh): 20 s on 4 vCPUs (AMD EPYC).", "Together these used 5.0 vCPU-hours.", "Its runs, timed or not, include those on the perfect crystal, but not any shared ones behind its element's energy."]}}